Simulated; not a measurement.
{"formula": "AlNbO4", "space_group": "C2/m", "property": "spin–orbit splittings at the band edges", "method": {"name": "r²SCAN with spin–orbit coupling", "program": "dft", "known_error": "In our tests on 11 semiconductors with no atom heavier than tellurium, r²SCAN's split-off energies were typically 5% under the measured ones (in Carrier and Wei, arXiv:cond-mat/0403409), while its gaps are usually too narrow, and its spin splittings have had only one test against measurement (Sakano et al., arXiv:1205.3005)."}, "notes": ["The bands, and so the gap, were made self-consistent with spin–orbit coupling, with no atom moved.", "The crystal has an inversion, which with time reversal keeps every level twofold, so no band's spins are split.", "Coordinates of k are in the reciprocal axes of the conventional cell.", "The remaining notes are on the crystal's structure and ground state.", "In a wide-gap oxide of Ti, V, Nb, Ta, Mo or W, the gap in r²SCAN is typically 0 to 15% below the measured edge of absorption, by our tests."], "caution": "The crystal's structure or ground state is in some doubt; see the notes after the results.", "structure": {"cell": {"a": 12.108, "b": 3.766, "c": 37.151, "beta": 90.74}, "sites": [["Al", "4i", 0.0141, 0, 0.2206], ["Al", "4i", 0.1445, 0, 0.0524], ["Al", "4i", 0.1831, 0, 0.3875], ["Al", "4i", 0.3073, 0, 0.115], ["Al", "4i", 0.3528, 0, 0.5538], ["Al", "4i", 0.4778, 0, 0.2798], ["Nb", "4i", 0.0104, 0, 0.1228], ["Nb", "4i", 0.1543, 0, 0.9548], ["Nb", "4i", 0.1808, 0, 0.29], ["Nb", "4i", 0.3101, 0, 0.2116], ["Nb", "4i", 0.3506, 0, 0.4563], ["Nb", "4i", 0.4797, 0, 0.3774], ["O", "4i", 0.0032, 0, 0.9389], ["O", "4i", 0.0066, 0, 0.2741], ["O", "4i", 0.023, 0, 0.383], ["O", "4i", 0.0264, 0, 0.1711], ["O", "4i", 0.1408, 0, 0.0026], ["O", "4i", 0.1456, 0, 0.7836], ["O", "4i", 0.1575, 0, 0.1048], ["O", "4i", 0.1621, 0, 0.8902], ["O", "4i", 0.165, 0, 0.228], ["O", "4i", 0.176, 0, 0.4404], ["O", "4i", 0.1927, 0, 0.5493], ["O", "4i", 0.194, 0, 0.3381], ["O", "4i", 0.2934, 0, 0.1636], ["O", "4i", 0.3152, 0, 0.0598], ["O", "4i", 0.3196, 0, 0.9488], ["O", "4i", 0.3263, 0, 0.2734], ["O", "4i", 0.3346, 0, 0.394], ["O", "4i", 0.3457, 0, 0.6067], ["O", "4i", 0.3622, 0, 0.7155], ["O", "4i", 0.3637, 0, 0.5044], ["O", "4i", 0.4668, 0, 0.118], ["O", "4i", 0.4667, 0, 0.3292], ["O", "4i", 0.4852, 0, 0.2268], ["O", "4i", 0.4958, 0, 0.4397]], "relaxed_in": "r²SCAN", "starting_structure": "a calculated one from the Materials Project"}, "values": {"r²SCAN_gap_without_the_coupling_eV": 3.41, "r²SCAN_gap_with_the_coupling_eV": 3.41, "valence_top_at": "near k = (1, 0.21, −0.04)", "conduction_bottom_at": "zone-boundary point k = (0, 0, 0.5)", "valence_spin_splitting_meV": 0, "valence_spin_splitting_coefficient_α_eV_Å": 0, "conduction_spin_splitting_meV": 0, "conduction_spin_splitting_coefficient_α_eV_Å": 0}, "ground_state": {"method": "r²SCAN", "program": "dft", "energy_above_hull_meV_per_atom": 14, "magnetic_order": "none"}, "notes_on_the_results": {"notes": ["Without the coupling, neither edge is a threefold level that lies clear of the other bands, so no split-off energy is given.", "The remaining notes are on the crystal's structure and ground state.", "The crystal's relaxation began in space group P-1 with 72 atoms in the primitive cell, and ended within 0.03 Å of the higher symmetry of space group C2/m.", "The crystal lies 14 meV per atom above another structure of this formula, one from the Materials Project in space group C2/m too but with its atoms arranged differently."]}, "run_times": {"this_property": ["r²SCAN+SOC single point with band energies (72 atoms, 24 k-points, with a search for the band edges over many further k-points): 75 s on 16 vCPUs (AMD EPYC)."]}}